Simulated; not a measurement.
{"formula": "CsAsP2Se7", "space_group": "C2", "property": "effective masses", "method": {"name": "r²SCAN+rVV10 without spin–orbit coupling or phonons, as the bare bands' conductivity masses, averaged over each edge's carriers at 300 K", "program": "The DFT code and BoltzTraP2 26.3.1", "known_error": "In our tests against HSE06 with spin–orbit coupling, r²SCAN's mean masses were 8% off for the electrons of 12 semiconductors and 13% off for the holes of nine, which were mostly too light."}, "notes": ["A carrier's mass is the harmonic mean over directions.", "The distance to the next band is the least at one k-point, among the states within 0.1 eV of the edge.", "Coordinates of k are in the reciprocal axes of the conventional cell.", "The remaining notes are on the crystal's structure and ground state.", "The gap in r²SCAN+rVV10 is typically 20 to 30% too narrow, by our tests."], "structure": {"cell": {"a": 9.218, "b": 10.215, "c": 6.884, "beta": 98.53}, "sites": [["Cs", "2a", 0, 0, 0], ["As", "2b", 0, 0.5973, 0.5], ["P", "4c", 0.1963, 0.2436, 0.5844], ["Se", "2b", 0, 0.105, 0.5], ["Se", "4c", 0.1342, 0.4112, 0.7478], ["Se", "4c", 0.1581, 0.6225, 0.2068], ["Se", "4c", 0.1967, 0.7722, 0.6754]], "relaxed_in": "r²SCAN+rVV10", "starting_structure": "a calculated one from the Open Quantum Materials Database"}, "values": {"electron_mass_mₑ": 0.49, "electron_masses_by_direction_mₑ": {"at 10° from [101]": 0.27, "along b": 0.54, "at 21° from c": 1.5}, "electron_density_of_states_mass_mₑ": 0.59, "effective_density_of_conduction_states_at_300_K_per_cm3": 1.1e+19, "conduction_bottom_at": "Γ", "distance_to_the_next_conduction_band_eV": 0.6, "hole_mass_mₑ": 1.7, "hole_masses_by_direction_mₑ": {"along b": 1.4, "at 6° from [10−1]": 1.8, "at 23° from [101]": 2.2}, "hole_density_of_states_mass_mₑ": 3.7, "effective_density_of_valence_states_at_300_K_per_cm3": 1.8e+20, "valence_top_at": "near k = (0.61, 0, 0.2)", "distance_to_the_next_valence_band_eV": 0.29}, "ground_state": {"method": "r²SCAN+rVV10", "program": "dft", "energy_above_hull_meV_per_atom": 4, "magnetic_order": "none"}, "run_times": {"this_property": ["r²SCAN+rVV10 single point with band energies, 6 runs (11 atoms, 36 k-points): from 14 s (bands at 52 k-points) to 59 s (bands at 320 k-points) on 16 vCPUs (Intel Xeon), summing to 3.3 min.", "r²SCAN+rVV10 single point with band energies (11 atoms, 36 k-points, bands at 1 k-point): 14 s on 4 vCPUs (Intel Xeon).", "BoltzTraP2, band interpolation and Boltzmann transport (11 atoms, 5 bands, 722 irreducible k-points): 40 s on 4 vCPUs (AMD EPYC).", "Together these used 56 vCPU-minutes."]}}